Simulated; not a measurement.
{"formula": "AgGa2Se4", "space_group": "I-4", "property": "electric field gradients and quadrupole couplings", "method": {"name": "r²SCAN+rVV10", "program": "dft", "known_error": "In our tests on 74 crystals, none a known magnet or with a U, 83 quadrupole couplings lay typically 10% from the measured ones, but small ones can be far off, and in four salts with nearly degenerate d orbitals Fe's Mössbauer splittings were mostly 1.6 to 3 times too large."}, "notes": ["The gradients are for atoms at rest. Vzz is the tensor's principal value of largest size. A coupling is the size of eQVzz/h, for the isotope's tabulated quadrupole moment Q (Stone, IAEA, INDC(NDS)-0833, 2021). A site's number counts its element's sites in the structure's order.", "The gradients are those of the magnetic state, whose order, uneven filling of the orbitals or slight distortion can give a site a gradient or an asymmetry that the structure's symmetry forbids. Where it makes a site's atoms differ, the largest is given. An NQR line leaves out the hyperfine field of that order, which would split it."], "caution": "Some of these results are doubtful; see the notes after them.", "structure": {"cell": {"a": 5.826, "c": 10.254}, "sites": [["Ag", "2a", 0, 0, 0], ["Ga", "2b", 0, 0, 0.5], ["Ga", "2c", 0, 0.5, 0.25], ["Se", "8g", 0.2282, 0.2436, 0.637]], "relaxed_in": "r²SCAN+rVV10", "starting_structure": "a calculated one from the Alexandria database"}, "values": {"sites": {"Ag": {"Vzz_1e21_V_per_m2": 2.05, "asymmetry": 0.0}, "Ga1": {"Vzz_1e21_V_per_m2": -0.1, "asymmetry": 0.0, "Vzz_axis": "along c", "isotope": "69Ga", "quadrupole_coupling_size_MHz": 0.411, "highest_NQR_line_MHz": 0.206}, "Ga2": {"Vzz_1e21_V_per_m2": 2.35, "asymmetry": 0.0, "Vzz_axis": "along c", "isotope": "69Ga", "quadrupole_coupling_size_MHz": 9.73, "highest_NQR_line_MHz": 4.86}, "Se": {"Vzz_1e21_V_per_m2": -12.6, "asymmetry": 0.99}}}, "ground_state": {"method": "r²SCAN+rVV10", "program": "dft", "energy_above_hull_meV_per_atom": 84, "magnetic_order": "ferromagnetic", "kind_of_order_is_decided_in_this_method": false}, "notes_on_the_results": {"notes": ["By Löwdin's projections, Ga1's p orbital along the axis of Vzz holds 0.58 electrons, and the two across it 0.59 each on average; Ga2's p orbital along the axis of Vzz holds 0.57 electrons, and the two across it 0.59 each on average. These counts move charge from anions to cations, so they compare only between sites with like neighbours, and to about 0.03 electron. In our tests an imbalance of under 0.2 electron followed the gradient poorly.", "At Ag and Se, a coarser mesh of k-points may change the gradient by up to a quarter, or by 0.04 × 10²¹ V/m² where it is small.", "Where the asymmetry is near 1, Vzz's sign and axis say little.", "The remaining notes are on the crystal's structure and ground state.", "The magnetic order is undecided, since no order with opposed spins was tried. DFT often gives a metal weak moments that the real one lacks, so this one's may not be real."]}, "run_times": {"this_property": ["r²SCAN+rVV10 single point with electric field gradients, 2 runs (7 atoms, spin-polarised): 76 s (1,024 k-points) and 2.8 min (2,304 k-points) on 16 vCPUs (Intel Xeon).", "r²SCAN+rVV10 single point (7 atoms, 576 k-points, spin-polarised): 54 s on 16 vCPUs (Intel Xeon).", "Together these used 80 vCPU-minutes."]}}